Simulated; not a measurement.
{"formula": "Sb2S3", "space_group": "Pnma", "property": "the electronic and static permittivities, Born charges and optical vibrations at Γ", "method": {"name": "the dielectric response, starting from the crystal as relaxed in PBE+D3", "program": "our DFT code", "run_in": "PBE+D3", "as_run": ["Our DFT code calculated the response to a field and the vibrations at Γ by perturbation theory in PBE+D3, for the relaxed crystal. The k-mesh may be coarse for the vibrations. It wasn't refined further, since a small error in their forces would change the static permittivity by under 4%."], "by_quantity": ["birefringence: PBE+D3, of the electrons alone, at long wavelengths; in size", "refractive index: PBE+D3, of the electrons alone, at long wavelengths"], "in_general": "Perturbation theory gives the electronic permittivity and, except in most magnets, the Born charges. Where it can't take the ground state's functional, another stands in. Harmonic vibrations give the ions' part. Against measurements, r²SCAN's electronic permittivity was typically 5% off (HSE06's 2%), at worst 31% high or 66% low, and the top frequency 3%. Across 120 crystals, r²SCAN's static permittivity was typically 4% off below 20, and 21% above. Our DFT code gives the electrons' response and force constants. A repeat uses VASP. Our own scripts take slopes where runs give only forces or Berry phases, impose symmetry and sum rules, find the modes, and apply Gonze and Lee's formulas.", "caveats": ["In our tests r²SCAN's ε∞ was 7% above measurement in GaAs, but 29% in Cu₂O, whose band edge has d states."]}, "caution": "Some of these results are doubtful; see the notes after them.", "structure": {"cell": {"a": 11.161, "b": 3.845, "c": 10.944}, "sites": [["Sb", "4c", 0.021, 0.25, 0.1737], ["Sb", "4c", 0.3456, 0.25, 0.9655], ["S", "4c", 0.0506, 0.25, 0.6266], ["S", "4c", 0.2112, 0.25, 0.3063], ["S", "4c", 0.3755, 0.25, 0.5586]], "relaxed_in": "PBE+D3", "starting_structure": "a measured one from the Crystallography Open Database"}, "values": {"electronic_permittivity": 14.79, "static_permittivity": 74.8, "refractive_index": 3.846, "birefringence": 0.855, "lowest_optical_vibration_at_Γ_in_cm⁻¹": 26, "highest_vibration_at_Γ_without_the_longitudinal_shift_in_cm⁻¹": 325, "highest_vibration_at_Γ_with_the_longitudinal_shift_in_cm⁻¹": 325}, "notes_on_the_results": {"notes": ["Our DFT code calculated the response to a field and the vibrations at Γ by perturbation theory in PBE+D3, for the relaxed crystal. The k-mesh may be coarse for the vibrations. It wasn't refined further, since a small error in their forces would change the static permittivity by under 4%.", "Electronic permittivity ε∞, with the ions held: 10.89 along a, 17.26 along b and 16.23 along c, with a mean of 14.79. Well below the gap and above the vibrations, the mean gives a refractive index of 3.846, and the birefringence is 0.855. In PBE+D3, whose gaps are usually too narrow, the least direct gap is only 1.21 eV, so the index and the figures that follow from it may be too large. In our tests r²SCAN's ε∞ was 7% above measurement in GaAs, but 29% in Cu₂O, whose band edge has d states.", "Born charges in e, as means over directions: Sb1 +5.05 (principal values +2.47, +5.53 and +7.15), Sb2 +4.82 (principal values +3.11, +4.34 and +6.99), S1 −3.37 (principal values −4.25, −4.01 and −1.85), S2 −2.99 (principal values −3.83, −3.61 and −1.54), S3 −3.50 (principal values −4.67, −4.22 and −1.62).", "Static permittivity, with the ions free and the cell held: 16.2 along a, 105 along b and 103 along c, with a mean of 74.8. Of the 60.0 that the ions add to the mean, 19.2 comes from the vibration at 117 cm⁻¹ (kinetic energy 72% S and 28% Sb), 16.1 from that at 86 cm⁻¹ (55% Sb and 45% S) and 9.61 from that at 57 cm⁻¹ (91% Sb). The lowest vibration that adds 0.1 or more is at 35 cm⁻¹ (82% Sb and 18% S), and adds 0.18. The polar vibrations' mean frequency, weighted by what each adds and taken over inverse squares, is 79 cm⁻¹.", "Optical vibrations at Γ, without the longitudinal shift, run from 26 to 325 cm⁻¹, and number 57. The lowest one's kinetic energy is 81% Sb and 19% S, and the highest one's 81% S and 19% Sb. With the field that a long polar wave brings, the highest frequency in any direction is 325 cm⁻¹."], "on_the_method": {"caveats": ["In PBE+D3, whose gaps are usually too narrow, the least direct gap is only 1.21 eV, so the index and the figures that follow from it may be too large."]}}, "run_times": {"this_calculation": ["Our DFT code, PBE+D3 DFPT Γ-point phonons, permittivity and Born charges with their ground state (20 atoms, 48 k-points, 256-point k-mesh for the field's response in a reduced basis): 23 min on 16 vCPUs (Intel Xeon).", "Our DFT code, PBE+D3 DFPT permittivity and Born charges with their ground state (20 atoms, 216 k-points, 864-point k-mesh for the field's response in a reduced basis): 9.4 min on 32 vCPUs (AMD EPYC).", "Together these used 11 vCPU-hours."]}}